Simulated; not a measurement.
{"formula": "Bi12SnO20", "space_group": "I23", "property": "point defect", "of": {"defect": "Pb on Bi's site"}, "method": {"name": "DD-RSH-CAM supercell at one k-point, with the atoms held where r²SCAN left them after a search in PBEsol, and corrected for its size", "program": "VASP 6.6.1, with our DFT code for the band gap and the permittivities, and pydefect 0.10.1 for the correction", "known_error": "Four deep acceptors' levels were 0.4 to 1.2 eV deeper than measured."}, "notes": ["Charges from +1 to −1 were calculated, in a supercell of 66 atoms whose images lie 10.3 Å apart. There, at one mean-value k-point, away from Γ, VASP relaxed seven defect structures with PBEsol, and then, with r²SCAN, the best at each charge that the defect held. A relaxation stops, often at its first step in the second functional, once it is predicted to gain under 4 meV more in the first or 8 meV in the second, and that gain is counted. One that runs out of steps may have up to 50 meV left. The size correction (after Kumagai and Oba) uses a static permittivity of 39.", "VASP then ran DD-RSH-CAM on four of the defect's structures and on the perfect cell, with the atoms held. Those are the states that were stable in r²SCAN or might become so, and the hybrid hasn't tested any other charge. The valence-band top is the perfect cell's highest level, moved by r²SCAN's step from its k-point to the true top, and the gap of 4.1 eV is DD-RSH-CAM's by our DFT code. These values leave out spin–orbit coupling, which narrows the ground state's gap by 0.28 eV. DD-RSH-CAM's share of exact exchange falls from 100% at short range to 18% at long range, which is the inverse of the crystal's electronic permittivity, and is half way between at 0.4 Å.", "Spin–orbit coupling is left out, and could move a level in the 6p shell of Pb by half an eV or more, though hardly one in its 6s shell.", "Only the nearest neighbours are listed, so longer bonds may be left out.", "In our tests on nine oxides of Zn, Cd or main-group metals, DD-RSH-CAM's gap was always wider than the measured one, by 0.7 eV on average. So this gap may be too wide, and levels may lie nearer one edge or both than is given.", "The remaining notes are on the crystal's structure and ground state.", "With spin–orbit coupling a gap in r²SCAN is usually too narrow, so it needn't be nearer the real one than the gap without."], "caution": "The crystal's structure or ground state is in some doubt; see the notes after the results.", "values": {"host_band_gap_eV": 4.14, "stable_charges": [1, -1], "transition_levels": [{"charges": "+1/-1", "above_valence_band_eV": 1.51, "below_conduction_band_eV": 2.63}]}, "structure": {"cell": {"a": 10.26}, "sites": [["Bi", "24f", 0.0153, 0.1767, 0.3198], ["Sn", "2a", 0, 0, 0], ["O", "8c", 0.1888, 0.1888, 0.1888], ["O", "8c", 0.3894, 0.3894, 0.3894], ["O", "24f", 0.0119, 0.3661, 0.7455]], "relaxed_in": "r²SCAN", "starting_structure": "a calculated one from the Materials Cloud three-dimensional crystals database, as copied in the data set Massive Atomic Diversity"}, "ground_state": {"method": "r²SCAN", "program": "our DFT code", "energy_above_hull_meV_per_atom": 16, "magnetic_order": "none"}, "notes_on_the_results": {"notes": ["As the Fermi level rises through the gap, the defect's charge goes from +1 to −1. (+1/−1) lies 1.51 eV above the valence-band top and 2.63 eV below the conduction-band bottom. It takes more than one electron at once (negative U), and there the charge 0 lies 0.26 eV higher.", "Counting from the valence-band top, the study from r²SCAN's energies, in HSE06's gap of 3.5 eV, has (+1/−1) at 1.02 eV. That puts (+1/−1) 2.49 eV below HSE06's conduction-band bottom.", "At a charge of −1, it has 4 O at 2.22 to 2.69 Å, where Bi had 4 O at 2.07 to 2.60 Å. At a charge of +1, it has 5 O at 2.08 to 2.26 Å, where Bi had 3 O at 2.07 to 2.23 Å.", "The remaining notes are on the crystal's structure and ground state.", "The ground state's band edges weren't searched for again with spin–orbit coupling, so its gap with that may be too wide.", "Without spin–orbit coupling, a wide gap in r²SCAN of an oxide of Bi is typically within about 10% of the measured edge of absorption."]}, "run_times": {"this_property": ["Our DFT code, r²SCAN DFPT permittivity and Born charges with their ground state (33 atoms, 3×3×3 k-mesh, further k-points of its own for the field's response): 37 s on 16 vCPUs (AMD EPYC).", "Our DFT code, RPA@r²SCAN dielectric matrix at one q-point with its ground state (33 atoms, 1 k-point, 2,253 empty bands, 100 eV screening cutoff): 71 s on 16 vCPUs (AMD EPYC).", "Our DFT code, DD-RSH-CAM single point (33 atoms, 3×3×3 k-mesh): 1.9 min on 16 vCPUs (AMD EPYC).", "Our DFT code, DD-RSH-CAM's screened stand-in single point with band energies (33 atoms, 3×3×3 k-mesh, bands at 1 k-point): 2.8 min on 16 vCPUs (AMD EPYC).", "Our DFT code, r²SCAN single point (33 atoms, 5×5×5 k-mesh): 16 s on 16 vCPUs (AMD EPYC).", "Our DFT code, HSE06 single point with band energies (33 atoms, 3×3×3 k-mesh, bands at 1 k-point): 96 s on 16 vCPUs (AMD EPYC).", "Our DFT code, r²SCAN single point with band energies (33 atoms, 32 k-points, bands at 4 k-points): 24 s on 4 vCPUs (AMD EPYC).", "Our DFT code, r²SCAN DFPT Γ-point phonons, permittivity and Born charges with their ground state (33 atoms, 3×3×3 k-mesh, further k-points of its own for the field's response): 2.4 min on 16 vCPUs (AMD EPYC).", "pydefect, finite-size charge corrections, 16 runs: 2 to 6 s each on 4 vCPUs, summing to 54 s.", "Its runs, timed or not, include those on the perfect crystal, and the semilocal search for the defect's structures."]}}